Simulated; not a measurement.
{"formula": "Sc2GaAl2", "space_group": "Amm2", "property": "Bader charges", "method": {"name": "r²SCAN, with Bader's analysis of the density", "program": "our DFT code", "known_error": "In our tests on over 100 crystals, our DFT code's and VASP's mean charges of an element differed by 0.01 e in the median, and by about 0.3 e at most, in perchlorates, where our DFT code's match a calculation with all the electrons."}, "notes": ["Sites are numbered by element in the order of the structure's list, and are given only where an element's atoms differ by 0.05 e or more.", "A Bader charge is not an oxidation state: in a salt it's usually smaller, and in an alloy it also counts how the atoms share the space.", "Our own script averages the atoms' charges, and gives any maximum of the density on a bond between two like atoms of a non-metal or metalloid to those atoms.", "Electrons between the atoms, as in an electride, count as an atom's unless the density has a maximum there."], "values": {"mean_charges_e": {"Sc": 1.34, "Ga": -1.81, "Al": -0.43}, "charges_of_unlike_sites_e": {"Al1": -0.7, "Al2": -0.16}, "mean_basin_volumes_Å3": {"Sc": 12.4, "Ga": 25.4, "Al": 20.8}}, "structure": {"cell": {"a": 3.148, "b": 4.28, "c": 13.643}, "sites": [["Sc", "2a", 0, 0, 0], ["Sc", "2a", 0, 0, 0.2294], ["Ga", "2b", 0.5, 0, 0.4165], ["Al", "2b", 0.5, 0, 0.6153], ["Al", "2b", 0.5, 0, 0.815]], "relaxed_in": "r²SCAN", "starting_structure": "a calculated one from the Alexandria database"}, "ground_state": {"method": "r²SCAN", "program": "our DFT code", "energy_above_hull_meV_per_atom": 38, "magnetic_order": "none"}, "run_times": {"this_property": ["Our DFT code, r²SCAN single point with Bader charges (5 atoms, 936 k-points): 22 s on 4 vCPUs (AMD EPYC)."]}}